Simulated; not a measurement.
{"what": "The passage of one Sr atom through monolayer 1H-WS₂ with two neighbouring empty S columns.", "series": ["Metals through monolayer 1H-WS₂ with two neighbouring empty S columns (the metal changes)", "Sr through openings in monolayer 1H-WS₂ (the opening changes)"], "method": "Plane-wave PAW DFT in our DFT code, with a smooth cutoff about 330 eV, Gaussian smearing of 0.01 eV, a dipole correction and a search for lower electronic states at each minimum and top. Structures, and every value that names no other method, are from r²SCAN+rVV10 on Γ alone, at its own lattice constant. The values of HSE06+rVV10, rev-vdW-DF2, RPBE are single points at those structures, and not their own minima or saddles. HSE06's rVV10 has our DFT code's own fitted damping. RPBE has no dispersion. Each value under energies includes the change that r²SCAN+rVV10 gave on a Γ-centred 3×3 k-mesh. The periodic cell is neutral, with one guest, and the sheet free-standing, with no substrate, metal film or field. Energies are static, with no zero-point or thermal terms, and with collinear spin and no spin–orbit coupling.", "search": "The learned potential PET-MAD-S 1.6 proposed the structures: it dropped the atom on up to ten spots of each face (or of one, where they're alike) and put it at 16 random places in the sheet, all within 3.0 Å of the defect's middle, and relaxed 11 ways through, of which 1 had its minima relaxed in DFT. The minima and tops given here were then relaxed in r²SCAN+rVV10, with every atom free and the cell fixed, the tops by a climbing elastic band. The atom was also dropped into the widest channel in r²SCAN+rVV10 itself. The path is the lowest over all those hops, which may be joined through copies by symmetry. Hops that looked far lower than the highest weren't climbed. No path was tried on which the atom stays behind in place of one of the sheet's, so a lower route may exist. The landings and the path were chosen on the coarser k-mesh. In choosing the deepest minimum, one more within 0.15 eV of the lowest was also compared on the finer one.", "lab_check": "The barriers are unchecked, as we found no measured one for a metal's passage through a known opening. Against related measurements, mostly on supported sheets or bulk crystals, r²SCAN+rVV10 missed two of our marks. Taking a top under the free atom's energy plus 0.3 eV as passable, it gave 4 of 5 reported outcomes (3 of them inferred with DFT's help), but not the only one that was blocked, Au at bilayer silica. For K on graphene it gave a binding 46% (0.46 eV) stronger, and a height just over 7% lower, than those on graphite, against marks of 25% and 7%. It met our marks on 6 bond lengths in graphene's holes (1.2% off on average; 4 are EXAFS fits of N-doped carbon powders) and on adatoms' sites and magnetism (5 of 6 right, but not Co's site).", "known_errors": "The search can miss a lower path or minimum. A second one, with other random starts and twice the effort, moved 5 of 58 random cases' barriers by over 0.1 eV: one down by 0.4 eV (53%), and four up by 8 to 14%. Another learned potential led DFT to a barrier over 0.1 eV lower in 2 of 27 (by 4 to 5%), and to such a deeper minimum in 1 of 28 (by 7% of its binding). Cells about twice as large moved 10 barriers by 0.05 eV on average (1.5% of their mean, but 45% of the smallest), and their binding energies by up to 7%, though the cases that depend most on the k-mesh weren't among them. In 4 cases VASP, on the same structures, differed by up to 0.02 eV in the barrier (at most 8%) and up to 0.13 eV in the binding energy (29% of that one).", "definitions": "A minimum counts if the guest has pulled none of the sheet's atoms from its place and lies within 3.8 Å of the defect's axis, or else only where no other was found. A landing is the lowest such one that an atom dropped from that side relaxed into, which can lie within the sheet, or at which the proposed paths stopped at over 2.1 Å from the middle on that side, if the way from there has the same top. A barrier is the path's top over that landing, so it leaves out the energy to get away again afterwards. The binding energy is the free atom's and the empty sheet's, less that of the deepest minimum that counts, which needn't lie on the path. A height is over the sheet's middle plane, as that lies about the atom. The solid metal is fcc Sr.", "empty_sheet": {"cell": "W27S50", "unstrained_lattice_constant_A": 3.17, "faces_are_alike": true, "widest_straight_channel_radius_to_the_nuclei_A": 1.65, "cell_moment_muB": {"r²SCAN+rVV10": 0.0, "HSE06+rVV10": 0.0, "rev-vdW-DF2": 0.0, "RPBE": 0.0}, "highest_filled_and_lowest_empty_level_from_the_upper_vacuum_eV": {"r²SCAN+rVV10": [-5.85, -5.03], "HSE06+rVV10": [-6.12, -4.89]}, "about": "This is the lowest form that was found from starts near the plain cut. One whose atoms have hopped to other sites could be lower.", "largest_move_as_the_opening_relaxed_A": 0.28}, "free_atom_moment_muB": {"r²SCAN+rVV10": 0.0, "HSE06+rVV10": 0.0, "rev-vdW-DF2": 0.0, "RPBE": 0.0}, "energies": {"barrier_from_above_eV": {"r²SCAN+rVV10": 5.03, "HSE06+rVV10": 4.83, "rev-vdW-DF2": 5.2, "RPBE": 5.61}, "binding_energy_eV": {"r²SCAN+rVV10": 4.19, "HSE06+rVV10": 4.16, "rev-vdW-DF2": 3.59, "RPBE": 2.98}, "top_over_the_free_atom_eV": {"r²SCAN+rVV10": 0.84, "HSE06+rVV10": 0.67, "rev-vdW-DF2": 1.62, "RPBE": 2.63}, "deepest_minimum_over_the_solid_metal_eV": {"r²SCAN+rVV10": -2.21}, "top_over_the_solid_metal_eV": {"r²SCAN+rVV10": 2.82}, "deepest_minimum_over_an_adatom_on_the_perfect_sheet_eV": {"r²SCAN+rVV10": -2.94, "HSE06+rVV10": -3.11, "rev-vdW-DF2": -2.73, "RPBE": -2.75}, "top_over_an_adatom_on_the_perfect_sheet_eV": {"r²SCAN+rVV10": 2.1, "HSE06+rVV10": 1.72, "rev-vdW-DF2": 2.47, "RPBE": 2.86}}, "agreement": {"barrier_from_above": "The 4 functionals span 0.78 eV (16% of r²SCAN+rVV10's value), and agree on the sign.", "binding_energy": "The 4 functionals span 1.21 eV (29% of r²SCAN+rVV10's value), and agree on the sign.", "top_over_the_free_atom": "The 4 functionals span 1.96 eV (233% of r²SCAN+rVV10's value), and agree on the sign."}, "rates": {"about": "log₁₀ of the passages a second of an atom at the upper landing, by Arrhenius's law with an assumed, and not calculated, attempt frequency of 10¹³ per second. It leaves out getting away on the far side, and the atom's leaving by easier ways.", "at_100_C": {"r²SCAN+rVV10": -54.9, "HSE06+rVV10": -52.2, "rev-vdW-DF2": -57.2, "RPBE": -62.8, "spread_in_decades": 10.5}, "at_400_C": {"r²SCAN+rVV10": -24.7, "HSE06+rVV10": -23.2, "rev-vdW-DF2": -25.9, "RPBE": -29.0, "spread_in_decades": 5.8}}, "landing_from_above": {"height_A": 2.78, "nearest_neighbours_A": {"S": [3.03, 3.1], "W": [3.25, 3.33, 3.4]}, "guest_hirshfeld_moment_muB": 0.0, "guest_bader_charge_e": 1.52, "largest_move_of_a_sheet_atom_A": 0.31, "cell_moment_muB": {"r²SCAN+rVV10": 0.0, "HSE06+rVV10": 0.0, "rev-vdW-DF2": 0.0, "RPBE": 0.0}, "highest_filled_and_lowest_empty_level_from_the_upper_vacuum_eV": {"r²SCAN+rVV10": [-4.57, -3.83], "HSE06+rVV10": [-4.86, -3.68]}}, "top_of_the_path": {"height_A": 0.0, "nearest_neighbours_A": {"W": [2.75, 2.82, 2.92, 3.36, 3.59], "S": [3.05, 3.05, 3.18, 3.18]}, "guest_hirshfeld_moment_muB": 0.12, "guest_bader_charge_e": 1.31, "sheet_bonds_opened": ["S–W from 2.51 to 5.57 Å", "S–W from 2.51 to 5.57 Å"], "sheet_bonds_made": ["S–W from 3.65 to 2.41 Å", "S–W from 3.65 to 2.41 Å", "S–W from 4.09 to 2.54 Å", "S–W from 4.09 to 2.54 Å"], "largest_move_of_a_sheet_atom_A": 1.72, "cell_moment_muB": {"r²SCAN+rVV10": 0.0, "HSE06+rVV10": 2.0, "rev-vdW-DF2": 0.0, "RPBE": 0.0}, "highest_filled_and_lowest_empty_level_from_the_upper_vacuum_eV": {"r²SCAN+rVV10": [-5.15, -4.75], "HSE06+rVV10": [-5.46, -4.64]}, "energy_of_bending_the_sheet_alone_eV": 3.65}, "path": {"about": "From above to below, in r²SCAN+rVV10, without the finer mesh. Energies count from the landing from above, and the images' include the smearing's entropy.", "steps": [{"minimum_eV": 0.0, "height_A": 2.78, "nearest_neighbours_A": {"S": [3.03, 3.1], "W": [3.25, 3.33, 3.4]}}, {"hop": "not climbed, as it looked far lower than the highest"}, {"minimum_eV": 0.7, "height_A": 2.86, "nearest_neighbours_A": {"S": [2.73, 2.9, 2.95], "W": [3.23, 3.69]}}, {"hop": "not climbed, as it looked far lower than the highest"}, {"minimum_eV": 0.92, "height_A": 2.73, "nearest_neighbours_A": {"S": [2.79, 2.93, 2.97], "W": [3.15, 3.76]}}, {"hop": "climbed", "top_eV": 4.94, "images_height_A": [2.73, 2.33, 1.91, 0.97, 0.0, -1.02, -1.76, -2.34, -2.73], "images_eV": [0.92, 1.83, 3.05, 4.46, 4.94, 4.39, 3.26, 1.73, 0.92], "images_cell_moment_muB": [2.0, 2.0, 0.0, 0.0, 0.0, 0.0, 0.0, 2.0, 2.0]}, {"minimum_eV": 0.92, "height_A": -2.73, "nearest_neighbours_A": {"S": [2.79, 2.93, 2.97], "W": [3.15, 3.76]}}, {"hop": "not climbed, as it looked far lower than the highest"}, {"minimum_eV": 0.7, "height_A": -2.86, "nearest_neighbours_A": {"S": [2.73, 2.9, 2.95], "W": [3.23, 3.69]}}, {"hop": "not climbed, as it looked far lower than the highest"}, {"minimum_eV": 0.0, "height_A": -2.78, "nearest_neighbours_A": {"S": [3.03, 3.1], "W": [3.25, 3.33, 3.4]}}], "crosses_this_far_from_the_axis_A": 3.4}, "structures": {"about": "Cartesian positions in Å, from r²SCAN+rVV10, of the guest and of 24 of the sheet's atoms about its way.", "cell": [[14.265, 8.236, 0.0], [-14.265, 8.236, 0.0], [0.0, 0.0, 17.0]], "empty": ["W 3.91 -3.17 0.00", "W 2.15 -0.56 0.00", "S 3.81 -1.35 1.55", "S 3.81 -1.35 -1.55", "W 5.47 -0.45 0.00", "W -0.69 -0.40 0.00", "W -2.21 2.18 0.00", "S -2.34 4.01 1.55", "S -2.34 4.01 -1.55", "W 0.59 2.14 0.00", "S 2.17 1.25 1.56", "S 2.17 1.25 -1.56", "W -0.79 4.97 0.00", "S 0.74 3.97 1.55", "S 0.74 3.97 -1.55", "W 3.87 2.24 0.00", "S 5.49 1.37 1.55", "S 5.49 1.37 -1.55", "W 2.35 4.97 0.00", "S 3.93 4.07 1.55", "S 3.93 4.07 -1.55", "W 0.79 -3.00 0.00", "S -2.14 -1.23 1.59", "S -2.14 -1.23 -1.59"], "landing_from_above": ["Sr -0.76 1.17 2.74", "W 3.90 -3.17 0.01", "W 2.13 -0.51 0.02", "S 3.81 -1.35 1.57", "S 3.81 -1.34 -1.52", "W 5.47 -0.46 0.03", "W -0.55 -0.63 -0.13", "W -2.15 2.26 -0.08", "S -2.31 4.04 1.52", "S -2.34 4.08 -1.60", "W 0.55 2.25 -0.03", "S 2.12 1.28 1.59", "S 2.16 1.26 -1.55", "W -0.79 5.03 -0.02", "S 0.72 4.03 1.56", "S 0.75 4.04 -1.58", "W 3.86 2.25 0.03", "S 5.48 1.37 1.58", "S 5.47 1.37 -1.52", "W 2.35 4.99 0.01", "S 3.92 4.09 1.58", "S 3.93 4.07 -1.53", "W 0.73 -3.05 -0.03", "S -2.09 -1.27 1.53", "S -2.19 -1.34 -1.64"], "top_of_the_path": ["Sr 2.85 1.81 0.00", "W 3.93 -3.16 0.00", "W 1.95 -0.97 0.00", "S 3.80 -1.29 1.55", "S 3.80 -1.29 -1.55", "W 5.57 -0.53 0.00", "W -0.68 -0.75 0.00", "W -2.33 2.39 0.00", "S -2.33 4.12 1.60", "S -2.33 4.12 -1.60", "W 0.04 2.12 0.00", "S 0.68 0.41 1.63", "S 0.68 0.41 -1.63", "W -0.76 5.00 0.00", "S 0.80 3.91 1.53", "S 0.79 3.91 -1.52", "W 5.29 3.07 0.00", "S 5.68 1.29 1.57", "S 5.68 1.29 -1.57", "W 2.34 5.14 0.00", "S 3.98 4.34 1.57", "S 3.98 4.34 -1.57", "W 0.85 -3.19 0.00", "S -2.32 -1.37 1.60", "S -2.33 -1.37 -1.60"]}, "run_times": ["relaxation with r²SCAN+rVV10 in our DFT code (3 atoms): 5 s on 8 vCPUs (AMD EPYC).", "starting structures, relaxed by the learned potential PET-MAD-S 1.6 (77 atoms): 58 s on 4 vCPUs (AMD EPYC).", "r²SCAN+rVV10 relaxations in our DFT code, with searches for lower electronic states, 24 runs (77 to 78 atoms): 67 to 299 s each on 16 vCPUs (AMD EPYC, Intel Xeon).", "a search for resting places and paths, by the learned potential PET-MAD-S 1.6 (78 atoms): 1,662 s on 8 vCPUs (AMD EPYC).", "r²SCAN+rVV10 climbing elastic band in our DFT code, with a search for lower electronic states at its top (78 atoms): 611 s on 16 vCPUs (AMD EPYC).", "single points in our DFT code, with searches for lower electronic states, by r²SCAN+rVV10, rev-vdW-DF2, RPBE, 5 runs (1 to 78 atoms): 48 to 1,195 s each on 16 vCPUs (AMD EPYC, Intel Xeon, Intel Xeon 6975P-C).", "HSE06+rVV10 single point in our DFT code, started from r²SCAN+rVV10's, with searches for lower electronic states, 2 runs (78 atoms): 31 to 43 s each on one H100.", "single points in our DFT code, with searches for lower electronic states, by r²SCAN+rVV10 (77 atoms): 152 s on 16 vCPUs (Intel Xeon).", "HSE06+rVV10 single point in our DFT code, started from r²SCAN+rVV10's, with searches for lower electronic states, 2 runs (1 to 77 atoms): 14 to 27 s each on one H200.", "r²SCAN+rVV10 relaxation of the solid metal in our DFT code (1 atoms): 120 s on 8 vCPUs (AMD EPYC)."]}